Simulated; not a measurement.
{"formula": "NiV2O6", "space_group": "P-31m", "property": "magnetic ground state among collinear orders", "method": {"name": "r²SCAN+U (U = 2.4 eV on Ni and 1 eV on V)", "program": "dft", "known_error": "On oxides and halides with a U in our tests, it told rightly whether a magnet has a net moment or is an antiferromagnet in 158 of 184, missed measured ordered moments by 0.3 μB on average, and gave an order to 10 of 11 that really have none. Its competing phases and elements may have used any of our builds. Put on one zero, their energies agreed within 0.13 meV per atom in nine of ten, but about one magnetic run in fifty ended in another state."}, "notes": ["The moments are spins alone, and a site's is that within a sphere whose radius is about 0.4 of its atom's shortest bond.", "In our tests on oxides of divalent Mn or Ni, the gap in r²SCAN with a U was mostly too narrow, by up to 1.8 eV."], "caution": "Some of these results are doubtful; see the notes after them.", "values": {"magnetic_order": "antiferromagnetic", "kind_of_order_is_decided_in_this_method": true, "net_moment_μB_per_formula_unit": 0.0, "site_moments_μB": {"Ni": [1.69, -1.69]}, "list_of_orders": [{"order": "the ground state's order (spins opposed in all of the Ni–Ni pairs at 4.37 Å and none at 4.83 Å)", "energy_meV_per_magnetic_atom": -12.3}, {"order": "spins opposed in half of the Ni–Ni pairs at 4.37 Å and 2/3 at 4.83 Å", "energy_meV_per_magnetic_atom": -12.1}, {"order": "spins opposed in none of the Ni–Ni pairs at 4.37 Å and 2/3 at 4.83 Å", "energy_meV_per_magnetic_atom": -8.1}, {"order": "spins opposed in all of the Ni–Ni pairs at 4.37 Å and 2/3 at 4.83 Å", "energy_meV_per_magnetic_atom": -5.6}, {"order": "parallel spins", "energy_meV_per_magnetic_atom": 0}]}, "structure": {"cell": {"a": 4.826, "c": 4.372}, "sites": [["Ni", "1a", 0, 0, 0], ["V", "2d", "1/3", "2/3", 0.5], ["O", "6k", 0.3536, 0, 0.2678]], "relaxed_in": "r²SCAN+U (U = 2.4 eV on Ni and 1 eV on V)", "starting_structure": "a calculated one from the Open Quantum Materials Database"}, "ground_state": {"method": "r²SCAN+U", "program": "dft", "energy_above_hull_meV_per_atom": 90}, "notes_on_the_results": {"notes": ["By their coarse meshes of k-points, the list's energies can be several meV off.", "Another structure of this formula, a measured one (COD 2002496) in space group P-1, lies 90 meV per atom below the crystal.", "Spins are opposed in all of the Ni–Ni pairs at 4.37 Å and in none at 4.83 Å. The spins form alternating (001) layers, 4.4 Å apart.", "This is the lowest state found from seven collinear starts. The list's distances and energies, per Ni, are from rougher runs with fewer k-points, on the structure relaxed from parallel spins. With the full k-points, and relaxed only where that promised a gain, this state lies 12.2 meV per Ni below parallel spins. Relaxing this order promised next to no gain, so its structure is the one to which the parallel start relaxed. The list leaves out further states, from −1.7 up."]}}